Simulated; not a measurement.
{"formula": "RhSn2", "space_group": "I4/mcm", "property": "relaxed structure and ground state", "method": {"name": "SCAN", "program": "VASP 6.6.1", "in_general": "The crystal is relaxed with density functional theory in VASP, a plane-wave PAW code, using SCAN, a meta-GGA functional, with spin. DFT starts from a learned potential's guess (PET-MAD or PET-OMat) where that lies near the starting structure, and from the starting structure too where the guess goes far. A few collinear magnetic orders are tried wherever a moment survives, and the relaxation keeps the starting symmetry unless such an order lowers it. All this is at 0 K, for perfectly ordered crystals, without zero-point energy, spin–orbit coupling, a Hubbard U or long-range dispersion forces. VASP gives the energies, forces and stresses, and our own optimiser moves the atoms and the cell, with the stress corrected for the finite cutoff."}, "values": {"volume_Å3_per_atom": 19.41, "density_g_per_cm3": 9.71, "formation_energy_eV_per_atom": -0.361, "band_gap_eV": 0.0, "magnetic_order": "none"}, "structure": {"cell": {"a": 6.408, "c": 5.672}, "sites": [["Rh", "4a", 0, 0, 0.25], ["Sn", "8h", 0.1625, 0.6625, 0]], "relaxed_in": "SCAN", "starting_structure": "a measured one from the Crystallography Open Database", "before_relaxation": {"space_group": "I4/mcm", "cell": {"a": 6.41, "c": 5.656}, "sites": [["Rh", "4a", 0, 0, 0.25], ["Sn", "8h", 0.1605, 0.6605, 0]]}}, "measured": ["Measured at an unlisted temperature: a = 6.410 Å and c = 5.656 Å (Havinga et al., Journal of the Less-Common Metals 27, 169, 1972; COD 1523795). The relaxed volume is 0.2% larger. In the measured cell, the relaxed fractional coordinates put every atom within 0.02 Å of its measured place."], "notes_on_the_results": {"notes": ["Relaxed RhSn₂: space group I4/mcm, 6 atoms in the primitive cell, 19.41 Å³ per atom, 9.71 g/cm³", "Neighbours: Rh has 8 Sn at 2.79 Å and 2 Rh at 2.84 Å. Sn has 4 Rh at 2.79 Å and 11 Sn at 2.95 to 3.52 Å.", "Formation energy: −0.361 eV per atom, from fcc Rh (space group Fm-3m) and grey Sn (space group Fd-3m).", "Magnetism: no moments. No lower state came from starting with parallel spins.", "Band gap (SCAN): none, so it is a metal. The density of states at the Fermi level, averaged over about 0.1 eV, is 0.39 per eV per atom."]}, "run_times": {"this_calculation": ["VASP, SCAN single point, 4 runs (6 atoms): from 2.1 min (192 k-points, light settings) to 5.8 min (360 k-points) on 4 vCPUs (AMD EPYC), summing to 14 min.", "The learned potential PET-OMat, finite-difference Hessian to precondition DFT's relaxation, 2 runs (6 atoms): 7 to 8 s each on 4 vCPUs (Intel Xeon).", "VASP, SCAN relaxation, 2 runs (6 atoms): 5.2 min (192 k-points, 4 steps) and 5.5 min (360 k-points, 3 steps) on 16 vCPUs (AMD EPYC).", "VASP, SCAN single point with band energies (6 atoms, 360 k-points, bands at 94 k-points): 4.7 min on 16 vCPUs (AMD EPYC).", "Together these used 5.1 vCPU-hours."]}}